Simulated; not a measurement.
{"formula": "C2H8MnN10", "space_group": "P2_1", "property": "electric field gradients and quadrupole couplings", "method": {"name": "r²SCAN+rVV10", "program": "dft", "known_error": "In our tests on 74 crystals, none a known magnet or with a U, 83 quadrupole couplings lay typically 10% from the measured ones, but small ones can be far off, and in four salts with nearly degenerate d orbitals Fe's Mössbauer splittings were mostly 1.6 to 3 times too large."}, "notes": ["The gradients are for atoms at rest. Vzz is the tensor's principal value of largest size. A coupling is the size of eQVzz/h, for the isotope's tabulated quadrupole moment Q (Stone, IAEA, INDC(NDS)-0833, 2021). A site's number counts its element's sites in the structure's order.", "The gradients are those of the magnetic state, whose order, uneven filling of the orbitals or slight distortion can give a site a gradient or an asymmetry that the structure's symmetry forbids. Where it makes a site's atoms differ, the largest is given. An NQR line leaves out the hyperfine field of that order, which would split it.", "Our tests had no ²H, and no ¹⁴N in a molecule. Where water or a CH₃, NH₃ or NH₄ group turns, a measured coupling is an average, and can be far smaller.", "The remaining notes are on the crystal's structure and ground state.", "r²SCAN makes azides too stable beside N₂. So an azide can seem stable though the real one would release energy by giving off N₂.", "Without a U, the gap in r²SCAN+rVV10 of a compound with moments on an open d shell can be several times too narrow.", "r²SCAN+rVV10 can choose the wrong magnetic order, or give one to a crystal that really has none."], "caution": "Some of these results are doubtful; see the notes after them.", "structure": {"cell": {"a": 6.088, "b": 9.895, "c": 6.912, "beta": 93.94}, "sites": [["Mn", "2a", 0.0899, 0.001, 0.2579], ["C", "2a", 0.3766, 0.4044, 0.273], ["C", "2a", 0.5002, 0.1338, 0.8166], ["N", "2a", 0.0268, 0.1224, 0.5105], ["N", "2a", 0.0261, 0.174, 0.0684], ["N", "2a", 0.059, 0.728, 0.4773], ["N", "2a", 0.0705, 0.7731, 0.9691], ["N", "2a", 0.1487, 0.832, 0.4635], ["N", "2a", 0.1669, 0.8736, 0.0121], ["N", "2a", 0.2495, 0.4352, 0.7818], ["N", "2a", 0.4058, 0.4915, 0.733], ["N", "2a", 0.4358, 0.9991, 0.739], ["N", "2a", 0.4382, 0.0495, 0.3146], ["H", "2a", 0.2495, 0.4527, 0.3527], ["H", "2a", 0.3123, 0.3817, 0.126], ["H", "2a", 0.3216, 0.9559, 0.8257], ["H", "2a", 0.359, 0.0113, 0.6036], ["H", "2a", 0.3523, 0.1927, 0.8342], ["H", "2a", 0.3981, 0.6839, 0.2852], ["H", "2a", 0.4072, 0.6204, 0.0447], ["H", "2a", 0.4356, 0.3124, 0.3458]], "relaxed_in": "r²SCAN+rVV10", "starting_structure": "a measured one from the Crystallography Open Database"}, "values": {"sites": {"Mn": {"Vzz_1e21_V_per_m2": 0.63, "asymmetry": 0.26, "Vzz_axis": "at 77° to its shortest bond (to N)", "isotope": "55Mn", "quadrupole_coupling_size_MHz": 5.04, "highest_NQR_line_MHz": 1.49}, "C1": {"Vzz_1e21_V_per_m2": 4.01, "asymmetry": 0.03}, "C2": {"Vzz_1e21_V_per_m2": 3.92, "asymmetry": 0.11}, "N1": {"Vzz_1e21_V_per_m2": 4.44, "asymmetry": 0.21, "isotope": "14N", "quadrupole_coupling_size_MHz": 2.19, "highest_NQR_line_MHz": 1.76}, "N2": {"Vzz_1e21_V_per_m2": 3.67, "asymmetry": 0.45, "isotope": "14N", "quadrupole_coupling_size_MHz": 1.81, "highest_NQR_line_MHz": 1.56}, "N3": {"Vzz_1e21_V_per_m2": -1.0, "asymmetry": 0.24, "isotope": "14N", "quadrupole_coupling_size_MHz": 0.495, "highest_NQR_line_MHz": 0.401}, "N4": {"Vzz_1e21_V_per_m2": -0.81, "asymmetry": 0.42, "isotope": "14N", "quadrupole_coupling_size_MHz": 0.4, "highest_NQR_line_MHz": 0.342}, "N5": {"Vzz_1e21_V_per_m2": 4.3, "asymmetry": 0.23, "isotope": "14N", "quadrupole_coupling_size_MHz": 2.12, "highest_NQR_line_MHz": 1.72}, "N6": {"Vzz_1e21_V_per_m2": 5.24, "asymmetry": 0.12, "isotope": "14N", "quadrupole_coupling_size_MHz": 2.59, "highest_NQR_line_MHz": 2.02}, "N7": {"Vzz_1e21_V_per_m2": 4.14, "asymmetry": 0.19, "isotope": "14N", "quadrupole_coupling_size_MHz": 2.04, "highest_NQR_line_MHz": 1.63}, "N8": {"Vzz_1e21_V_per_m2": -1.01, "asymmetry": 0.06, "isotope": "14N", "quadrupole_coupling_size_MHz": 0.498, "highest_NQR_line_MHz": 0.381}, "N9": {"Vzz_1e21_V_per_m2": 2.24, "asymmetry": 0.93, "isotope": "14N", "quadrupole_coupling_size_MHz": 1.11, "highest_NQR_line_MHz": 1.09}, "N10": {"Vzz_1e21_V_per_m2": 4.53, "asymmetry": 0.22, "isotope": "14N", "quadrupole_coupling_size_MHz": 2.24, "highest_NQR_line_MHz": 1.8}, "H1": {"Vzz_1e21_V_per_m2": 2.67, "asymmetry": 0.08, "isotope": "2H", "quadrupole_coupling_size_MHz": 0.184, "highest_NQR_line_MHz": 0.142}, "H2": {"Vzz_1e21_V_per_m2": 2.71, "asymmetry": 0.09, "isotope": "2H", "quadrupole_coupling_size_MHz": 0.187, "highest_NQR_line_MHz": 0.145}, "H3": {"Vzz_1e21_V_per_m2": 2.46, "asymmetry": 0.04, "isotope": "2H", "quadrupole_coupling_size_MHz": 0.17, "highest_NQR_line_MHz": 0.129}, "H4": {"Vzz_1e21_V_per_m2": 3.05, "asymmetry": 0.04, "isotope": "2H", "quadrupole_coupling_size_MHz": 0.211, "highest_NQR_line_MHz": 0.16}, "H5": {"Vzz_1e21_V_per_m2": 2.73, "asymmetry": 0.08, "isotope": "2H", "quadrupole_coupling_size_MHz": 0.189, "highest_NQR_line_MHz": 0.145}, "H6": {"Vzz_1e21_V_per_m2": 2.74, "asymmetry": 0.07, "isotope": "2H", "quadrupole_coupling_size_MHz": 0.189, "highest_NQR_line_MHz": 0.145}, "H7": {"Vzz_1e21_V_per_m2": 2.81, "asymmetry": 0.09, "isotope": "2H", "quadrupole_coupling_size_MHz": 0.194, "highest_NQR_line_MHz": 0.15}, "H8": {"Vzz_1e21_V_per_m2": 2.72, "asymmetry": 0.07, "isotope": "2H", "quadrupole_coupling_size_MHz": 0.188, "highest_NQR_line_MHz": 0.144}}}, "ground_state": {"method": "r²SCAN+rVV10", "program": "dft", "energy_above_hull_meV_per_atom": 297, "magnetic_order": "antiferromagnetic"}, "notes_on_the_results": {"notes": ["By Löwdin's projections, Mn's d orbitals hold 5.23 electrons, and dxy + dx²−y² − (dxz + dyz)/2 − dz² is 0.00, with z along the axis of Vzz. These counts move charge from anions to cations, so they compare only between sites with like neighbours, and to about 0.03 electron. A positive imbalance makes Vzz more positive, but uneven p orbitals, which aren't counted, often outweigh it.", "Where the asymmetry is near 1, Vzz's sign and axis say little.", "The remaining notes are on the crystal's structure and ground state.", "Its volume ends 7% smaller than in the measured structure from which it began."]}, "run_times": {"this_property": ["r²SCAN+rVV10 single point with electric field gradients (84 atoms, 54 k-points, spin-polarised): 3.2 min on 16 vCPUs (AMD EPYC).", "r²SCAN+rVV10 single point (84 atoms, 54 k-points, spin-polarised): 3.9 min on 16 vCPUs (AMD EPYC).", "Together these used 1.9 vCPU-hours."]}}